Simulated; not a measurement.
{"formula": "RbAuTe", "space_group": "Pmma", "property": "orbital make-up of the electronic states", "method": {"name": "r²SCAN+rVV10, with Löwdin's projections of the states", "program": "our DFT code", "known_error": "In our tests on 61 crystals, our DFT code and VASP agreed within 0.05 eV on a centre and 1 point on a share nine times in ten, but another choice of orbitals often changes a share by 10 to 60% of itself, and typically moves a centre by 0.1 eV, or by 0.3 for an early metal's d and 0.7 for a metal's p."}, "notes": ["Our DFT code projects the states on free atoms' orbitals, made orthogonal by Löwdin's method, and our own script averages over energy, so counts and shares are approximate.", "A shell's centre is the mean energy of the middle 80% of its filled states, over all its element's atoms, and its marks are the means around their 10% and 90% points. Its count includes its share of the bonds, so a formally empty shell has one too.", "Energies are from the valence-band top, and states are counted down to −12 eV, or −17 for Rb 4p, Te 5s and Te 5p. A shell may have gaps between its marks, so its centre is a mean and needn't be a level. Weight in a distant band can pull a mark far out, and the centre too.", "The shares of the highest filled and the lowest empty state are means over any states that are degenerate with them. Those within 0.3 eV can differ, since a flatter band nearby can outweigh that state.", "These states are calculated without spin–orbit coupling, which would split Au 5d, Rb 4p and Te 5p.", "The remaining notes are on the crystal's structure and ground state.", "Without spin–orbit coupling, a narrow gap in r²SCAN+rVV10 of a compound of Sb, Te, Hg or Tl can be too wide as well as too narrow.", "With spin–orbit coupling a gap in r²SCAN+rVV10 is usually too narrow, so it needn't be nearer the real one than the gap without."], "caution": "Some of these results are doubtful; see the notes after them.", "values": {"filled_shells": {"Rb 4p": {"electrons_per_atom": 6.0, "centre_eV": -11.49, "lower_mark_eV": -11.7, "upper_mark_eV": -11.2}, "Au 5d": {"electrons_per_atom": 9.8, "centre_eV": -3.88, "lower_mark_eV": -5.1, "upper_mark_eV": -2.6}, "Te 5s": {"electrons_per_atom": 1.8, "centre_eV": -10.91, "lower_mark_eV": -11.8, "upper_mark_eV": -7.3}, "Te 5p": {"electrons_per_atom": 4.8, "centre_eV": -2.12, "lower_mark_eV": -5.0, "upper_mark_eV": -0.7}}, "shares_within_0.3_eV_of_the_valence_band_top_percent": {"Te 5p": 61, "Au 5d": 29, "the rest": 10}, "shares_within_0.3_eV_of_the_conduction_band_bottom_percent": {"Te 5p": 8, "Te 5s": 2, "Au 5d": 1, "the rest": 90}, "shares_of_the_highest_filled_state_percent": {"Te 5p": 88, "Au 5d": 12, "the rest": 1}, "shares_of_the_lowest_empty_state_percent": {"Te 5s": 1, "the rest": 99}}, "structure": {"cell": {"a": 5.821, "b": 5.03, "c": 7.258}, "sites": [["Rb", "2e", 0.25, 0, 0.2913], ["Au", "2b", 0, 0.5, 0], ["Te", "2f", 0.25, 0.5, 0.6991]], "relaxed_in": "r²SCAN+rVV10", "starting_structure": "a measured one from the Crystallography Open Database"}, "ground_state": {"method": "r²SCAN+rVV10", "program": "our DFT code", "energy_above_hull_meV_per_atom": 0, "magnetic_order": "none"}, "notes_on_the_results": {"notes": ["The highest energy at which Rb 4p holds most of the states is −11.19 eV, with no empty range between that and the next filled states.", "The rest of the states lies in shells that aren't named, such as most elements' outer s, or in no orbital, as between the atoms. At the conduction-band bottom it is so large that the named shells are a poor description. Most metals' empty p shells aren't projected on, so their neighbours' counts and shares take in part of that weight."]}, "run_times": {"this_property": ["Our DFT code, r²SCAN+rVV10 single point with density of states (6 atoms, 100 k-points, 880-point k-mesh for the density of states): 11 s on 16 vCPUs (AMD EPYC)."]}}